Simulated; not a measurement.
{"molecule": "TeOF2", "what": "The cross section and rate for the ionisation of difluorooxotellurium by electrons, with its polarisability, in the gas", "formula": "F2OTe", "about": "Each species is calculated as one molecule in vacuum, in its lowest form found. Molecules are chosen to fill series, and some have never been made.", "series": ["The ions of MOF2, in the gas", "The ions of Te(O)X2, in the gas", "The ions of TeOₙF2, in the gas", "The ions of TeOFₙ, in the gas"], "method": {"structure": "The lowest form found of the neutral, a singlet, from starts that the learned potential OrbMol-v2 proposed. It was relaxed in ωB97X-D3(BJ), in PySCF.", "cross_section": "The binary-encounter-Bethe (BEB) model of Kim and Rudd (Phys. Rev. A 50, 3954), a formula with no fitted constant, on the binding and kinetic energies of Hartree–Fock orbitals from PySCF 2.15.1. Those are in def2-TZVP. The level with the largest share (82%) of the orbital that ωB97X-D3(BJ)'s ion lacks is moved to ωB97M-V's vertical ionisation energy, as is any that lies above that, and the others keep Hartree–Fock's energies, which are often too deep. The rates depend strongly on those levels, so they're rougher than the peak. It's the total over all the ions that a collision gives, but leaves out excitation followed by autoionisation. Orbitals of like energies are listed together. Atoms beyond Ne have that basis uncontracted, and SBKJC core potentials, after Huo and Kim (Chem. Phys. Lett. 319, 576). Ionisation from those cores is left out.", "on_G₀W₀'s_levels": "The same sum, on ωB97X-D3(BJ)'s orbitals in that basis, with their binding energies from PySCF's G₀W₀ (density-fitted, by analytic continuation), and with no level moved. Each estimates a band of the photoelectron spectrum, without spin–orbit coupling, though beyond about 20 eV a real band often breaks up into satellites. Levels that DFT puts deeper than 40 eV only keep DFT's energies, and are marked so. A level's make-up is Löwdin's, in the free atoms' orbitals.", "dipole_and_polarisability": "ωB97M-V without its VV10 term, in PySCF, with all electrons in x2c-TZVPPall and diffuse functions. The polarisability is the electronic part alone, from the dipole in small static fields."}, "checks_against_measurements": ["On 13 measured peak cross sections of main-group molecules (etchants, CO2 and halides of Si, Ga, Ge and Sn), BEB on Hartree–Fock's levels is off by a mean of 1.54 Å² (20.6%), and it misses the limits that were set beforehand (20% in values, 50% in their differences, and 85% of those with the right sign). Its mean signed error is -9.8%, and its largest is 3.71 Å². Its differences between related molecules are 38% off, and 10 of the 11 that are clearly not zero have the right sign. On those 13, BEB on G₀W₀'s levels is off by 22.7%, and misses the limits too. On 7 more (alcohols, oxides of nitrogen and C2H2), which are too few to judge, the two are off by 12.5% and 20.6%, or 16.1% and 19.5% with a rough value for SiMe4.", "The rates, and the cross sections away from the peak, aren't checked.", "On 240 measured photoelectron bands up to 20 eV, of 50 small closed-shell molecules with no metal (matched in order), G₀W₀ is off by a mean of 0.24 eV (1.6%) and at most 1.0 eV, which passes the limit of 3% that was set beforehand. On 58 measured first bands of closed shells, many with heavy atoms, G₀W₀ is off by a mean of 0.15 eV (1.3%) and at most 0.5 eV, which passes the limit of 3% that was set beforehand. Radicals' aren't checked.", "On 16 measured polarisabilities (of hydrides, halides, three metallocenes and OsO4), ωB97M-V is off by a mean of 0.31 Å³ (3.6%), which passes the limit of 6% that was set beforehand, as do its trends. It had no case like this one, so this counts as unchecked."], "vertical_ionisation_energy_eV": {"ωB97M-V": 11.47, "PBE0-D3(BJ)": 11.4, "r²SCAN-D4": 11.38, "B2GP-PLYP-D3(BJ)": 11.66, "CCSD(T)": 11.65}, "Hartree–Fock_orbitals_[binding_eV,kinetic_eV,electrons]": [[12.7, 51.6, 2, "moved to the ionisation energy"], [13.4, 56.2, 2], [14.1, 52.8, 2], [17.0, 60.8, 2], [17.8, 86.4, 2], [18.3, 83.5, 2], [19.0, 74.5, 4], [19.6, 72.4, 2], [23.8, 49.1, 2], [35.2, 69.1, 2], [43.6, 102.1, 4], [559.5, 794.7, 2], [716.1, 1013.5, 4]], "BEB_cross_section_Å²": {"12 eV": 0.0365, "15 eV": 0.369, "20 eV": 1.3, "30 eV": 3.4, "50 eV": 5.57, "70 eV": 6.41, "100 eV": 6.69, "200 eV": 5.89, "500 eV": 3.76, "1000 eV": 2.36}, "its_peak": {"eV": 100, "Å²": 6.69}, "BEB_rate_coefficient_for_Maxwellian_electrons_m³_per_s": {"kT = 2 eV": {"value": 5.2e-17, "with_the_methods'_highest_and_lowest_ionisation_energies": [4.8e-17, 5.3e-17]}, "kT = 3 eV": {"value": 5.7e-16, "with_the_methods'_highest_and_lowest_ionisation_energies": [5.5e-16, 5.9e-16]}, "kT = 5 eV": {"value": 4.9e-15, "with_the_methods'_highest_and_lowest_ionisation_energies": [4.8e-15, 5e-15]}, "kT = 10 eV": {"value": 3.3e-14, "with_the_methods'_highest_and_lowest_ionisation_energies": [3.3e-14, 3.3e-14]}}, "on_G₀W₀'s_levels": {"G₀W₀_levels_[binding_eV,kinetic_eV,electrons,make-up]": [[11.6, 58.8, 2, "71% O 2p"], [12.1, 59.4, 2, "81% O 2p"], [12.9, 57.4, 2, "57% O 2p"], [15.3, 72.5, 2, "67% F 2p"], [15.4, 87.4, 2, "98% F 2p"], [15.8, 83.9, 2, "98% F 2p"], [16.4, 72.7, 2, "79% F 2p"], [16.8, 62.7, 2, "70% F 2p"], [17.5, 71.5, 2, "79% F 2p"], [21.4, 48.2, 2, "42% Te 5s, 30% F 2p"], [29.8, 68.5, 2, "70% O 2s"], [37.2, 101.3, 4, "88% F 2s"], [523.0, 793.9, 2, "100% O 1s", "DFT's"], [674.2, 1012.9, 4, "100% F 1s", "DFT's"]], "BEB_cross_section_Å²": {"12 eV": 0.022, "15 eV": 0.491, "20 eV": 1.86, "30 eV": 4.26, "50 eV": 6.67, "70 eV": 7.54, "100 eV": 7.79, "200 eV": 6.77, "500 eV": 4.29, "1000 eV": 2.68}, "its_peak": {"eV": 96, "Å²": 7.79}, "BEB_rate_coefficient_for_Maxwellian_electrons_m³_per_s": {"kT = 2 eV": 7e-17, "kT = 3 eV": 7.8e-16, "kT = 5 eV": 6.5e-15, "kT = 10 eV": 4.1e-14}, "agreement": "Its first level, at 11.63 eV, is 1% above ωB97M-V's vertical ionisation energy. Its peak is 16% above that on Hartree–Fock's levels, and its rate at kT = 3 eV is 36% above theirs."}, "in_ωB97M-V": {"dipole_moment_D": 4.06, "mean_polarisability_Å³": 5.78}, "atoms_in_ωB97X-D3(BJ)_Å": "Te 0.000 0.000 0.000; O 1.431 -0.846 -0.541; F 0.665 1.704 0.436; F -0.097 -0.476 1.816", "run_times": ["ωB97X-D3(BJ) relaxations of a neutral species, with its vibrations, and its single points in four functionals and with spin–orbit coupling, and its ions at that structure, its Hartree–Fock orbitals and its dipole in small fields, in PySCF (4 atoms): 245 s on 4 vCPUs (AMD EPYC).", "ωB97X-D3(BJ) single points of a neutral and its cation, with the neutral's Hartree–Fock orbitals and G0W0 levels, in PySCF (4 atoms): 22 s on 4 vCPUs (AMD EPYC)."]}